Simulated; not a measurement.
{"formula": "Mg2CdTe3", "space_group": "Cc", "property": "point defect", "of": {"defect": "Mg on Cd's site"}, "method": {"name": "r²SCAN+rVV10 supercell at one k-point, searched from several starting structures in PBEsol, corrected for its size, and set against HSE06's band edges", "program": "VASP 6.6.1, with our DFT code for the band edges and the permittivity, and pydefect 0.10.1 for the correction", "known_error": "This sort of defect wasn't checked systematically, but donors' levels deeper than 0.1 eV were 0.4 eV from measured ones on average, and anion vacancies' 0.6 eV; formation energies were 0.5 eV off for Schottky and Frenkel pairs, nearly all in halides, and a like calculation of neutral oxygen vacancies was 0.8 eV off."}, "notes": ["Charges from +2 to −2 were calculated, in a supercell of 48 atoms whose images lie 12.1 Å apart. There, at one mean-value k-point, away from Γ, VASP relaxed 15 defect structures with PBEsol, and then, with r²SCAN+rVV10, the best at each charge that the defect held. A relaxation stops, often at its first step in the second functional, once it is predicted to gain under 4 meV more in the first or 8 meV in the second, and that gain is counted. One that runs out of steps may have up to 50 meV left. The size correction (after Kumagai and Oba) uses a static permittivity of 8.1 to 8.2 by axis.", "The remaining notes are on the crystal's structure and ground state.", "The gap in r²SCAN+rVV10 is typically 20 to 30% too narrow, by our tests.", "With spin–orbit coupling a gap in r²SCAN+rVV10 is usually too narrow, so it needn't be nearer the real one than the gap without."], "values": {"host_band_gap_eV": 2.71, "stable_charges": [0], "transition_levels": [], "formation_energy_with_fermi_level_at_valence_band_top_eV": {"+2": 0.87, "0": 0.0}, "formation_energy_with_fermi_level_in_mid_gap_eV": 0.0, "growth_for_these_energies": {"favours_the_defect": "most", "chemical_potentials_from_elements_at_0_K_eV": {"Mg": -1.02, "Cd": 0.0}, "in_equilibrium_with": ["solid MgTe from the Materials Project"]}}, "structure": {"cell": {"a": 7.914, "b": 13.713, "c": 7.921, "beta": 109.45}, "sites": [["Mg", "4a", 0, 0.0831, 0], ["Mg", "4a", 0.0017, 0.2495, 0.5001], ["Cd", "4a", 0.0016, 0.4161, 1.0007], ["Te", "4a", 0.3733, 0.0853, 0.122], ["Te", "4a", 0.3748, 0.2524, 0.6272], ["Te", "4a", 0.3806, 0.4166, 0.1272]], "relaxed_in": "r²SCAN+rVV10", "starting_structure": "a calculated one from the Alexandria database"}, "ground_state": {"method": "r²SCAN+rVV10", "program": "our DFT code", "energy_above_hull_meV_per_atom": 2, "magnetic_order": "none"}, "notes_on_the_results": {"notes": ["Aligned by the mean electrostatic potential, HSE06's valence-band top lies 0.26 eV below r²SCAN+rVV10's, and its conduction-band bottom 0.06 eV above r²SCAN+rVV10's, whose gap is 2.39 eV with the supercell's settings. These values leave out spin–orbit coupling, which narrows the ground state's gap by 0.26 eV. Unless it is said below, a deep level stays put while those edges move, so its depth changes by that edge's shift.", "The defect is neutral at every Fermi level, with no level in the gap. No positive state was found to be stable in the gap (though the crossing (+2/0) lies only 0.44 eV inside the valence band).", "At a charge of 0, it has 4 Te at 2.80 Å, where Cd had 4 Te at 2.83 Å.", "These energies put the crystal 2 meV per atom above its competing phases of other formulas, which is within the functional's error, so it is taken as level with them, which narrows the chemical potentials' range or fixes them.", "An electron that might trap itself beside it wasn't sought. Places off the site weren't searched at a charge of 0, and so small an ion may lie lower at one. Only the nearest neighbours are listed, so longer bonds may be left out. HSE06 often makes so wide a gap too narrow, by a few tenths of an eV or, in the widest, by over 2 eV, so levels may lie further from one edge or both than is given, and one just inside the true gap may be missed. The edges' error also passes into the formation energies of charged states, and of those with a shallow or localised carrier."]}, "run_times": {"this_property": ["Our DFT code, r²SCAN single point, 2 runs (12 atoms): 36 s (3×3×3 k-mesh) and 56 s (96 k-points) on 4 vCPUs (Intel Xeon Platinum 8488C).", "Our DFT code, r²SCAN single point with band energies, 3 runs (12 atoms): from 12 s (3×3×3 k-mesh, bands at 5 k-points) to 37 s (3×3×3 k-mesh, bands at 80 k-points) on 4 vCPUs (AMD EPYC), summing to 81 s.", "Our DFT code, HSE06 single point with band energies (12 atoms, 3×3×3 k-mesh, bands at 1 k-point): 86 s on 16 vCPUs (AMD EPYC).", "Our DFT code, r²SCAN DFPT Γ-point phonons, permittivity and Born charges with their ground state (12 atoms, 36 k-points, further k-points of its own for the field's response): 77 s on 16 vCPUs (AMD EPYC).", "pydefect, finite-size charge corrections, 16 runs: 2 to 4 s each on 4 vCPUs (AMD EPYC), summing to 40 s.", "Its runs, timed or not, include those on the perfect crystal, and any on an element, but not those behind its hull of competing phases."]}}